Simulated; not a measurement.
{"formula": "PtHg4", "space_group": "Im-3m", "property": "plasma frequency and Fermi velocity", "method": {"name": "r²SCAN", "program": "The DFT code and BoltzTraP2 26.3.1", "known_error": "In our tests on 28 metals, its plasma frequencies missed the measured ones by 13% in the median and were mostly too high, most of all in the magnets Fe and FeSn, at 1.7 and 2.6 times the measured."}, "notes": ["BoltzTraP2 interpolated the bands from 165 irreducible k-points. The sums over the Fermi surface are at 300 K, without spin–orbit coupling. The plasma frequency is Drude's, unscreened. All electrons are taken to have one mean free path λ, which isn't calculated. Correlations that make electrons heavier are left out."], "structure": {"cell": {"a": 6.284}, "sites": [["Pt", "2a", 0, 0, 0], ["Hg", "8c", 0.25, 0.25, 0.25]], "relaxed_in": "r²SCAN", "starting_structure": "a measured one from the Crystallography Open Database"}, "values": {"plasma_frequency_eV": 3.32, "rms_fermi_velocity_1e5_m_per_s": 7.31, "resistivity_times_mean_free_path_1e-16_ohm_m2": 33.7}, "ground_state": {"method": "r²SCAN", "program": "dft", "energy_above_hull_meV_per_atom": 0, "magnetic_order": "none"}, "notes_on_the_results": {"notes": ["On their own k-mesh, these sums have 0.20 states per eV and atom at the Fermi level."]}, "run_times": {"this_property": ["r²SCAN single point with band energies, 5 runs (5 atoms, 7×7×7 k-mesh): from 9 s (bands at 35 k-points) to 29 s (bands at 320 k-points) on 4 vCPUs, summing to 86 s.", "BoltzTraP2, band interpolation and Boltzmann transport, 3 runs (5 atoms, 5 bands): from 9 s (165 irreducible k-points) to 12 s (35 irreducible k-points) on 4 vCPUs (Intel Xeon), summing to 32 s.", "Together these used 7.9 vCPU-minutes."]}}